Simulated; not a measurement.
{"formula": "Mn3PdN", "space_group": "Pm-3m", "property": "electric field gradients and quadrupole couplings", "method": {"name": "r²SCAN", "program": "dft", "known_error": "In our tests on 74 crystals, none a known magnet or with a U, 83 quadrupole couplings lay typically 10% from the measured ones, but small ones can be far off, and in four salts with nearly degenerate d orbitals Fe's Mössbauer splittings were mostly 1.6 to 3 times too large."}, "notes": ["The gradients are for atoms at rest. Vzz is the tensor's principal value of largest size. A coupling is the size of eQVzz/h, for the isotope's tabulated quadrupole moment Q (Stone, IAEA, INDC(NDS)-0833, 2021).", "The remaining notes are on the crystal's structure and ground state.", "r²SCAN can give a metal moments that are too large, or that the real one lacks, and can choose the wrong order.", "r²SCAN's large moments on Mn made several metals' volumes over 5% too large in our tests."], "caution": "Some of these results are doubtful; see the notes after them.", "values": {"sites": {"Mn": {"Vzz_1e21_V_per_m2": -6.99, "asymmetry": 0.0, "Vzz_axis": "along ⟨100⟩ (towards a neighbouring N)", "isotope": "55Mn", "quadrupole_coupling_size_MHz": 55.8, "highest_NQR_line_MHz": 16.7}, "Pd": {"Vzz_1e21_V_per_m2": null}, "N": {"Vzz_1e21_V_per_m2": -0.53, "asymmetry": 0.0, "isotope": "14N", "quadrupole_coupling_size_MHz": 0.26, "highest_NQR_line_MHz": 0.195}}}, "structure": {"cell": {"a": 3.979}, "sites": [["Mn", "3c", 0, 0.5, 0.5], ["Pd", "1a", 0, 0, 0], ["N", "1b", 0.5, 0.5, 0.5]], "relaxed_in": "r²SCAN", "starting_structure": "a measured one from the Crystallography Open Database"}, "ground_state": {"method": "r²SCAN", "program": "dft", "energy_above_hull_meV_per_atom": 0, "magnetic_order": "antiferromagnetic"}, "notes_on_the_results": {"notes": ["In 10²¹ V/m², Vzz comes out as −0.26 (asymmetry 0.00) at Pd. That isn't given as a value, since it's what is left of large parts that cancel, on which our codes have disagreed.", "By Löwdin's projections, Mn's d orbitals hold 5.56 electrons, and dxy + dx²−y² − (dxz + dyz)/2 − dz² is +0.11, with z along the axis of Vzz. These counts move charge from anions to cations, so they compare only between sites with like neighbours, and to about 0.03 electron. A positive imbalance makes Vzz more positive, but uneven p orbitals, which aren't counted, often outweigh it.", "At N, a coarser mesh of k-points may change the gradient by up to a quarter, or by 0.04 × 10²¹ V/m² where it is small.", "The gradients are those of the magnetic state, whose order, uneven filling of the orbitals or slight distortion can give a site a gradient or an asymmetry that the structure's symmetry forbids. Where it makes a site's atoms differ, the largest is given. Vzz runs from −6.99 to −6.65 at Mn. An NQR line leaves out the hyperfine field of that order, which would split it.", "The remaining notes are on the crystal's structure and ground state.", "In its magnetic order, a distortion strains the crystal by up to 1.2% and shifts atoms by up to 0.05 Å, which is averaged out in the structure that is given."]}, "run_times": {"this_property": ["r²SCAN single point with electric field gradients, 2 runs (10 atoms, spin-polarised): 32 s (3,150 k-points) and 44 s (1,440 k-points) on 16 vCPUs.", "r²SCAN single point (10 atoms, 720 k-points, spin-polarised): 38 s on 4 vCPUs (AMD EPYC).", "Together these used 23 vCPU-minutes."]}}